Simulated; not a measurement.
{"formula": "Fe6NiIr", "space_group": "Cmmm", "property": "magnetic ground state among collinear orders", "method": {"name": "r²SCAN", "program": "dft", "known_error": "On metals of V to Ni other than oxides and halides in our tests, it told rightly whether a magnet has a net moment or is an antiferromagnet in 82 of 96, made strong magnets' net moments 14% too large on average, and gave moments to 13 of 22 that have no magnetic order. Its competing phases and elements may have used any of our builds. Put on one zero, their energies agreed within 0.13 meV per atom in nine of ten, but about one magnetic run in fifty ended in another state."}, "notes": ["The moments are spins alone, and a site's is that within a sphere whose radius is about 0.4 of its atom's shortest bond.", "A label such as Fe1 counts that element's sites, in the structure's order.", "The values with spin–orbit coupling rest on a further run, with no atom moved and the spins started along c. All the others leave it out.", "Moments that are too large can reverse the polarisation's sign, as they do in iron.", "r²SCAN puts the magnetic metals Cr, Fe and Co too low in energy beside many of their compounds, so one that has been made can seem unstable, most of all where that element is among its competing phases.", "In our tests r²SCAN made most magnetic metals' net moments too large, a few by over half. A weak moment can be several times too large, and even a large one may not be real.", "The magnetic orders were compared without spin–orbit coupling, which is strong on Ir, and can change which is lowest."], "caution": "Some of these results are doubtful; see the notes after them.", "values": {"magnetic_order": "ferromagnetic", "kind_of_order_is_decided_in_this_method": true, "net_moment_μB_per_formula_unit": 18.94, "magnetisation_T": 2.26, "site_moments_μB": {"Fe1": 3.05, "Fe2": 3.06, "Fe3": 2.77, "Ni": 1.1, "Ir": 0.83}, "spin_polarisation_at_fermi_level_percent": -47, "with_spin_orbit": {"sizes_of_spin_moments_μB": {"Fe": {"from": 2.79, "to": 3.08}, "Ni": 1.12, "Ir": 0.83}, "net_spin_moment_μB_per_formula_unit": 19.1}, "without_it_on_the_same_k_points": {"sizes_of_spin_moments_μB": {"Fe": {"from": 2.79, "to": 3.09}, "Ni": 1.12, "Ir": 0.86}, "net_spin_moment_μB_per_formula_unit": 19.16}, "list_of_orders": [{"order": "parallel spins", "energy_meV_per_magnetic_atom": 0}, {"order": "spins opposed in half of the Fe2–Ni pairs at 2.49 Å, none of the Fe2–Fe3 pairs at 2.49 Å and half of the Fe1–Fe3 pairs at 2.51 Å (0.8 μB on Ni)", "energy_meV_per_magnetic_atom": 153}, {"order": "spins opposed in none of the Fe2–Fe3 pairs at 2.49 Å and half of the Fe1–Fe3 pairs at 2.51 Å (0.1 μB on Ni)", "energy_meV_per_magnetic_atom": 238}, {"order": "spins opposed in all of the Fe2–Ni pairs at 2.49 Å, all of the Fe2–Fe3 pairs at 2.49 Å and none of the Fe1–Fe3 pairs at 2.51 Å (0.2 μB on Ni)", "energy_meV_per_magnetic_atom": 297}]}, "structure": {"cell": {"a": 5.753, "b": 8.255, "c": 4.113}, "sites": [["Fe", "4e", 0.25, 0.25, 0], ["Fe", "4h", 0.2433, 0, 0.5], ["Fe", "4j", 0, 0.2495, 0.5], ["Ni", "2a", 0, 0, 0], ["Ir", "2b", 0.5, 0, 0]], "relaxed_in": "r²SCAN", "starting_structure": "a calculated one from the Alexandria database"}, "ground_state": {"method": "r²SCAN", "program": "dft", "energy_above_hull_meV_per_atom": 21}, "notes_on_the_results": {"notes": ["By their coarse meshes of k-points, the list's energies can be several meV off.", "The polarisation is averaged over about 0.1 eV, and is negative since it favours the minority spin.", "This is the lowest state found from 24 collinear starts. The list's distances and energies, per Fe or Ni atom, are from rougher runs with fewer k-points, on the structure relaxed from parallel spins. With the two compared states relaxed and with the full k-points, the best other state lies 139 meV per Fe or Ni atom higher. The list leaves out further states, from +238 up."]}}